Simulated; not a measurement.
{"formula": "Ba3MgRhO6", "space_group": "R-3c", "property": "electronic permittivity and Born charges", "method": {"name": "HSE06 perturbation theory, with the ions held, on the structure from r²SCAN, in its magnetic order and averaged over that order's domains", "program": "dft", "known_error": "In our tests of HSE06 on 15 magnetic insulators, beside four in which it gave no value or didn't finish, the electronic permittivity was typically 6% from the measured one, and no crystal's mean error was much over 10%, except in two compounds of Eu, whose values were 20 and 51% too high, but no tested crystal had a moment on a 4d or 5d metal."}, "notes": ["The indices and the reflectance, at normal incidence, hold well below the gap and above the vibrations, and the polarisability is by Clausius and Mossotti's relation. A single permittivity is a mean over directions, and the single index and the reflectance follow from the mean electronic permittivity. The principal indices are listed lowest first, and the birefringence is their spread.", "Tensors have x along a and y in the plane of a and b, and a Born tensor is that of the atom at its site's listed position, with a row for each direction of the field.", "The structure's stability wasn't tested in HSE06.", "The remaining notes are on the crystal's structure and ground state.", "r²SCAN can choose the wrong magnetic order, or give one to a crystal that really has none."], "caution": "Some of these results are doubtful; see the notes after them.", "structure": {"cell": {"a": 10.175, "c": 11.232}, "sites": [["Ba", "18e", 0.3642, 0, 0.25], ["Mg", "6a", 0, 0, 0.25], ["Rh", "6b", 0, 0, 0], ["O", "36f", 0.0184, 0.1623, 0.3853]], "relaxed_in": "r²SCAN", "starting_structure": "a guess, made by putting other elements into another crystal's structure, and relaxing or resizing it with learned potentials"}, "values": {"electronic_permittivity": 4.56, "refractive_index": 2.13, "principal_refractive_indices": [2.113, 2.113, 2.177], "birefringence": 0.064, "reflectance_below_the_gap": 0.131, "electronic_polarisability_Å3_per_formula_unit": 21.7, "electronic_permittivity_tensor": [[4.47, 0, 0], [0, 4.47, 0], [0, 0, 4.74]], "born_charges_e": [{"site": "Ba", "mean": 2.89, "tensor": [[3.03, 0, 0], [0, 3.21, 0.44], [0, 0.45, 2.45]]}, {"site": "Mg", "mean": 1.9, "tensor": [[1.25, 0, 0], [0, 1.25, 0], [0, 0, 3.2]]}, {"site": "Rh", "mean": 3.47, "tensor": [[3.22, 0.05, 0], [-0.05, 3.22, 0], [0, 0, 3.97]]}, {"site": "O", "mean": -2.34, "tensor": [[-1.97, 0.51, -0.34], [0.4, -2.64, 0.73], [-0.4, 0.83, -2.42]]}]}, "ground_state": {"method": "r²SCAN", "program": "dft", "energy_above_hull_meV_per_atom": 0, "magnetic_order": "ferromagnetic", "kind_of_order_is_decided_in_this_method": false}, "notes_on_the_results": {"notes": ["Where the gap without exact exchange is narrow or closed, as it is here, HSE06's electronic permittivity can be far off.", "The remaining notes are on the crystal's structure and ground state.", "The magnetic order is undecided, since the lowest states are too close to rank with confidence.", "A distortion to a lower symmetry strains the crystal by up to 1.1% and shifts atoms by up to 0.04 Å, which is averaged out in the structure that is given.", "Without a U, the gap in r²SCAN of a compound with moments on an open d shell can be several times too narrow.", "The ground state leaves out spin–orbit coupling, which is strong on Rh, and can change or remove the moments, and with them the order and any gap."]}, "run_times": {"this_property": ["HSE06 single point (22 atoms, 30 k-points, spin-polarised): 84 s on 16 vCPUs (AMD EPYC).", "HSE06 DFPT permittivity and Born charges with their ground state (22 atoms, 30 k-points, further k-points of its own for the field's response, spin-polarised): 15 min on 32 vCPUs (AMD EPYC).", "Together these used 8.3 vCPU-hours."]}}